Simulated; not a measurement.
{"formula": "AgP4N7", "space_group": "Pmn2_1", "property": "band gap under pressure", "method": {"name": "r²SCAN, from cells of slightly less and more volume with the shape and atoms relaxed, at 0 K", "program": "dft", "known_error": "In our tests of r²SCAN on nine mostly stiff crystals without moments, the gap's dE/d ln V was on average 1.0 eV from the measured one and its dE/dP 7 meV per GPa, though a soft crystal's error per GPa can be many times that."}, "notes": ["The remaining notes are on the crystal's structure and ground state.", "The gap in r²SCAN is typically 20 to 30% too narrow, by our tests."], "caution": "Some of these results are doubtful; see the notes after them.", "structure": {"cell": {"a": 12.067, "b": 4.918, "c": 4.631}, "sites": [["Ag", "2a", 0, 0.1547, 0], ["P", "4b", 0.1181, 0.6698, 0.4258], ["P", "4b", 0.2484, 0.8224, 0.8999], ["N", "2a", 0, 0.7578, 0.31], ["N", "4b", 0.1335, 0.7461, 0.7592], ["N", "4b", 0.1448, 0.3593, 0.3454], ["N", "4b", 0.2171, 0.8707, 0.2564]], "relaxed_in": "r²SCAN", "starting_structure": "a calculated one from the Alexandria database"}, "values": {"gap_slope_with_pressure_meV_per_GPa": null, "gap_slope_with_log_volume_eV": null, "least_direct_gap_slope_with_log_volume_eV": null, "hydrostatic_bulk_modulus_GPa": 113}, "ground_state": {"method": "r²SCAN", "program": "dft", "energy_above_hull_meV_per_atom": 36, "band_gap_eV": 3.57, "magnetic_order": "none"}, "notes_on_the_results": {"notes": ["With 2% less and more volume (steps of 0.02 in ln V), and the shape and atoms relaxed, the pressure changes by +2.30 and −2.20 GPa, which is a bulk modulus of 113 GPa. Each 1% of volume changes a by 0.34%, b by 0.36% and c by 0.31%.", "The r²SCAN gap changes by +73 meV when squeezed and by −61 meV when stretched. Those make no single slope. The squeezed side alone gives a dE/d ln V of −3.63 eV and the stretched side −3.04, and neither counts as a result.", "The least direct gap changes by +73 meV when squeezed and by −61 meV when stretched. Those make no single slope. The squeezed side alone gives a dE/d ln V of −3.63 eV and the stretched side −3.04, and neither counts as a result."]}, "run_times": {"this_property": ["r²SCAN relaxation in a fixed cell, 6 runs (24 atoms, 128 k-points): from 14 s (2 steps) to 36 s (7 steps) on 16 vCPUs (AMD EPYC), summing to 2.6 min.", "r²SCAN single point with band energies, 3 runs (24 atoms, bands at 32 k-points): from 8 s to 11 s (both of those: 32 k-points) on 16 vCPUs (AMD EPYC), summing to 30 s.", "Together these used 50 vCPU-minutes."]}}